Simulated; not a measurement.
{"formula": "Hf2As2TeS", "space_group": "Imm2", "property": "band gap", "method": {"name": "HSE06, without phonons or spin–orbit coupling, but for the values that name the coupling", "program": "dft", "known_error": "In our tests HSE06 closed several narrow gaps, of up to 0.3 eV, and an optical one of 0.75 eV. A zero can also be false where the real crystal has a lower symmetry."}, "notes": ["The calculation keeps the crystal's symmetry, so it could miss a gap that needs orbitals or charges to order, or atoms to pair."], "caution": "The crystal's structure or ground state is in some doubt; see the notes after the results.", "values": {"band_gap_eV": 0.0, "band_gap_with_spin_orbit_eV": 0.0}, "structure": {"cell": {"a": 3.655, "b": 5.295, "c": 12.919}, "sites": [["Hf", "2a", 0, 0, 0], ["Hf", "2a", 0, 0, 0.255], ["As", "4d", 0, 0.239, 0.6241], ["Te", "2b", 0, 0.5, 0.3322], ["S", "2b", 0, 0.5, 0.907]], "relaxed_in": "r²SCAN", "starting_structure": "a calculated one from the Open Quantum Materials Database"}, "ground_state": {"method": "r²SCAN", "program": "dft", "energy_above_hull_meV_per_atom": 99, "band_gap_eV": 0.0, "band_gap_with_spin_orbit_eV": 0.0, "magnetic_order": "none"}, "notes_on_the_results": {"notes": ["The valence and conduction bands overlap, by at least 0.08 eV.", "When HSE06 is made self-consistent with spin–orbit coupling, any gap is still under 0.05 eV.", "The remaining notes are on the crystal's structure and ground state.", "The ground state's bands, in r²SCAN, touch or overlap only slightly, and that functional can close a real gap."]}, "run_times": {"this_property": ["HSE06 single point with band energies (6 atoms, 135 k-points, bands at 7 k-points): 39 s on 16 vCPUs (Intel Xeon).", "HSE06+SOC single point with band energies (6 atoms, 135 k-points, bands at 2 k-points): 4.8 min on 16 vCPUs (Intel Xeon).", "Together these used 88 vCPU-minutes."]}}